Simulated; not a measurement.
{"formula": "CaTe2", "space_group": "Pa-3", "property": "point defect", "of": {"defect": "Te vacancy"}, "method": {"name": "r²SCAN+rVV10 supercell at one k-point, searched from several starting structures in PBEsol, corrected for its size, and set against HSE06's band edges", "program": "VASP 6.6.1, with our DFT code for the band edges and the permittivity, and pydefect 0.10.1 for the correction", "known_error": "Seven anion vacancies' levels were 0.6 eV from measured ones on average; formation energies were 0.5 eV off for Schottky and Frenkel pairs, nearly all in halides, and a like calculation of neutral oxygen vacancies was 0.8 eV off."}, "notes": ["Charges from +2 to −2 were calculated, in a supercell of 48 atoms whose images lie 13.0 Å apart. There, at one mean-value k-point, away from Γ, VASP relaxed 15 defect structures with PBEsol, and then, with r²SCAN+rVV10, the best at each charge that the defect held. A relaxation stops, often at its first step in the second functional, once it is predicted to gain under 4 meV more in the first or 8 meV in the second, and that gain is counted. One that runs out of steps may have up to 50 meV left. The size correction (after Kumagai and Oba) uses a static permittivity of 8.9.", "The remaining notes are on the crystal's structure and ground state.", "The gap in r²SCAN+rVV10 is typically 20 to 30% too narrow, by our tests.", "With spin–orbit coupling a gap in r²SCAN+rVV10 is usually too narrow, so it needn't be nearer the real one than the gap without."], "caution": "Some of these results are doubtful; see the notes after them.", "values": {"host_band_gap_eV": 2.59, "stable_charges": [2, 0], "further_charges_may_be_stable": true, "transition_levels": [{"charges": "+2/0", "above_valence_band_eV": 0.07, "below_conduction_band_eV": 2.51}], "formation_energy_with_fermi_level_at_valence_band_top_eV": {"+2": 0.73, "0": 0.88}, "formation_energy_with_fermi_level_in_mid_gap_eV": 0.88, "growth_for_these_energies": {"favours_the_defect": "most", "chemical_potentials_from_elements_at_0_K_eV": {"Te": 0.0}, "in_equilibrium_with": ["the phases into which the crystal would decompose, in its place", "elemental Te"]}}, "structure": {"cell": {"a": 7.522}, "sites": [["Ca", "4a", 0, 0, 0], ["Te", "8c", 0.3937, 0.3937, 0.3937]], "relaxed_in": "r²SCAN+rVV10", "starting_structure": "a guess, made by putting other elements into another crystal's structure, and relaxing or resizing it with learned potentials"}, "ground_state": {"method": "r²SCAN+rVV10", "program": "our DFT code", "energy_above_hull_meV_per_atom": 86, "magnetic_order": "none"}, "notes_on_the_results": {"notes": ["Aligned by the mean electrostatic potential, HSE06's valence-band top lies 0.31 eV below r²SCAN+rVV10's, and its conduction-band bottom 0.26 eV above r²SCAN+rVV10's, whose gap is 2.02 eV with the supercell's settings. These values leave out spin–orbit coupling, which narrows the ground state's gap by 0.12 eV. Unless it is said below, a deep level stays put while those edges move, so its depth changes by that edge's shift.", "The level (+2/0) takes more than one electron at once, but the energy at a charge of +1 isn't settled, so a negative U isn't shown.", "At a charge of 0, one Te atom nearby moves 1.4 Å, to lie between two empty sites, and then has 6 Ca at 3.43 to 3.52 Å. At a charge of +2, one Te atom nearby moves 1.1 Å towards the site, and then has 2 Te at 2.80 Å and 2 Ca at 3.18 to 3.26 Å. At a charge of −2, one Te atom nearby moves 1.1 Å towards the site, and then has 4 Ca at 2.95 to 3.21 Å, while one other Te atom moves 1.1 Å towards the site.", "These energies put the crystal 86 meV per atom above its competing phases of other formulas, so it is taken as level with them, which narrows the chemical potentials' range or fixes them.", "The following capture's numbers are only for information, and aren't settled, since the energy of one of its two charges isn't. At a charge of −2 the defect can capture a hole from the valence-band top, which frees 2.06 eV. The atoms then move, and give 0.66 eV to phonons, so the emission peaks at 1.40 eV. Of that relaxation, 0.06 eV is the correction for the cell's size, mostly for the ions' polarisation beyond it. The motion and its forces are only those within the cell. By the forces that set off that motion, the phonons' mean energy is 11 meV, and so the Huang–Rhys factor is 59. That makes the band 0.20 eV wide at half its height in the cold, and 0.44 eV at 300 K. The two states' parabolas cross 0.74 eV up, which is the classical barrier to capture without light. Any error in HSE06's gap passes into these energies. This capture is at the level (−1/−2), 2.06 eV above the valence-band top and 0.53 eV below the conduction-band bottom. That isn't among the levels above, since the state at a charge of −1 seems to miss being stable by 0.03 eV (which isn't settled) where it comes nearest. In that state, with one unpaired electron and 85% of the atoms' spin on two Te, one Te atom nearby moves 1.4 Å, to lie between two empty sites, and then has 6 Ca at 3.38 to 3.50 Å.", "That near the valence-band top, and at so high a charge, (+2/0) may not lie in the gap at all, given the error of the correction for the cell's size.", "This method gives each carrier all of its band edge's move from r²SCAN to HSE06, or none of it, though a carrier may really take a part. Carriers in a wide orbital are given all of it, which raises the calculated state by 0.3 eV at a charge of +1, and may be too much. So the energy at a charge of +1 turns on that, and isn't settled.", "At a charge of −2, but for the move of the conduction-band bottom to HSE06's, electrons are bound hardly more deeply than in the perfect crystal, if at all, and may lie on the host. So that charge isn't counted. Whether a charge more negative than 0 is stable isn't known, since that turns on an energy that this method can't give.", "These numbers aren't settled, and are only for information. With the Fermi level at the valence-band top, the formation energy came out at 1.47 eV at a charge of +1, 3.00 eV at −1 and 5.07 eV at −2. Counted from the valence-band top, the runs put the level (0/−2) at 2.09 eV.", "No growth is in equilibrium with so unstable a crystal. Its own atoms' chemical potentials are on average 0.09 eV higher than those that are used, and one element's may be many times that, which would shift the formation energies, but not the levels.", "The level (+2/0) lies inside r²SCAN's own valence band, and would leave the gap if it moved with that edge to HSE06's. Only the nearest neighbours are listed, so longer bonds may be left out. HSE06 often makes so wide a gap too narrow, by a few tenths of an eV or, in the widest, by over 2 eV, so levels may lie further from one edge or both than is given, and one just inside the true gap may be missed. The edges' error also passes into the formation energies of charged states, and of those with a shallow or localised carrier.", "The remaining notes are on the crystal's structure and ground state.", "Another structure of this formula, one built by analogy with a form of BaTe₂, in space group I4/mcm, lies 40 meV per atom below the crystal."]}, "run_times": {"this_property": ["Our DFT code, r²SCAN single point, 2 runs (12 atoms): 3 s (3×3×3 k-mesh) and 4 s (5×5×5 k-mesh) on 4 vCPUs (AMD EPYC).", "Our DFT code, r²SCAN single point with band energies, 4 runs (12 atoms): from 5 s (3×3×3 k-mesh, bands at 17 k-points) to 7 s (54 k-points, bands at 4 k-points) on 4 vCPUs, summing to 25 s.", "Our DFT code, HSE06 single point with band energies (12 atoms, 3×3×3 k-mesh, bands at 3 k-points): 71 s on 16 vCPUs (Intel Xeon).", "Our DFT code, r²SCAN DFPT Γ-point phonons, permittivity and Born charges with their ground state (12 atoms, 32 k-points, further k-points of its own for the field's response): 58 s on 16 vCPUs (Intel Xeon).", "pydefect, finite-size charge corrections, 18 runs: 1 to 4 s each on 4 vCPUs, summing to 42 s.", "Its runs, timed or not, include those on the perfect crystal, and any on an element, but not those behind its hull of competing phases."]}}